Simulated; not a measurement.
{"title": "CH₃F breaking its C–F bond, on bare monoclinic ZrO₂(001)", "sort": "an etchant's dissociation", "process": "chemical etching, by neutral molecules or atoms in a vacuum, with no ions, light or solvent", "equation": "the surface + CH₃F(g) → CH₃ (on 1 O) + F (on 2 Zr), with the surface's Zr87–O92 formed, and Zr85–O92 parted", "notation": "A star marks an atom that is bound to the rest of the solid, a dot a dangling bond, and (g) one molecule or atom in the gas.", "surface": "bare monoclinic ZrO₂(001).", "molecules": ["CH₃F, fluoromethane"], "series": [{"series": "A molecule breaks one of its bonds on a bare surface (the surface: bare monoclinic ZrO₂(001))", "what_changes": "the etchant", "here": "CH₃F"}, {"series": "A molecule breaks one of its bonds on a bare surface (the etchant: CH₃F)", "what_changes": "the surface and its site", "here": "bare monoclinic ZrO₂(001)"}], "method": {"slab": "The slab was cut from the bulk crystal, with 4 trilayers, of which the lowest is held. Its back is bare and relaxed. For this record DFT relaxed all but the 24 held atoms of the slab's 96 (Zr₃₂O₆₄), in a periodic cell of 10.26 by 10.46 Å at 90° (1.07 nm²) that is 25 Å high. The cell's sides and the held atoms' places were set beforehand, with our DFT code, another plane-wave PAW code.", "dft": "Plane-wave PAW DFT in VASP 6.6.1, with a cutoff of 500 eV, the Γ point alone, Gaussian smearing of 0.01 eV and a dipole correction. Each gas is one molecule in a box, at the same cutoff. The PAW datasets are VASP's C_GW_new, F_GW_new, H_GW, O_GW_new and Zr_sv_GW, whose projectors are applied in real space on slabs. Structures were converged on r²SCAN+rVV10's own forces, to 0.03 eV/Å unless a doubt says otherwise, by our optimiser, in which a learned potential only chooses the next point. Each energy is then a single point from a fresh start, with its total moment held at a whole number. Where a closed shell on a slab had orbitals that polarise easily, or a narrow gap, a start with opposed moments was tried too, and a triplet if that won, if the gap was narrow or, in r²SCAN+rVV10, if one atom had filled and empty levels close together. A molecule with a small gap was tried at other total moments. Other methods began from r²SCAN+rVV10's moments, and on a slab kept an open shell's total. The lowest state is given, and that search can miss a lower one. The values in HSE06-D3(BJ), rev-vdW-DF2 and RPBE are such single points on r²SCAN+rVV10's structures, and not those methods' own minima or saddles. RPBE has no dispersion term, so can put a state that dispersion binds, as it does a large adsorbed molecule, far too high. Short launches in RPBE start each run, seed its spins, and print the charges of r²SCAN+rVV10's orbitals, which they then hold still. Their energies and forces, of which VASP can warn, aren't used. HSE06's exact exchange is on VASP's coarser grid (PRECFOCK = Fast), which by an estimate puts about 1% of such cases off by 0.02 to 0.05 eV, or over 10% of a small value.", "search": "Paths were searched with the potential PET-MAD (PET-MAD-S 1.6, learned from r²SCAN without spin), with D3(BJ) added. From 8 choices of reacting atoms it relaxed 112 poses with the bonds half made, tried to climb from 17 of them to saddles, and drove the bonds from 10 other starts, and found 12 paths, repeats included. 3 of the lowest paths were then tried in DFT. Each saddle has a negative curvature in DFT, and was followed down on both sides. A lower path, or another reaction altogether, may exist. Any barrier between the gas and the path's start wasn't searched for in DFT. Beside those counts, a second search from 40 new starts, with another learned potential, offered DFT no further path. The lowest product was sought from poses of the whole gas, and then by 215 relaxations in another learned potential, with the fragments set down at random sites or as in like cases' products. DFT relaxed 5 of the forms that those searches gave. The times that are listed leave out those searches' runs on the potentials. ", "zero_point_terms": "They are harmonic, from the vibrations of 13 atoms at and around the reacting bonds, with all the others held. DFT's are from central differences of 0.03 Å, which soften the turning of an X–H, so that a free H₂'s or HF's reads up to about 200i cm⁻¹. "}, "known_errors": ["This sort of step hasn't been checked against measurements. Where 17 saddles from the same search were set against experiments, mostly for small molecules on silicon and metals, r²SCAN+rVV10's energy from the gas was off by 0.38 eV on average (70% of their mean size), and too low in 16. These checks, and any counts of repeated searches, are from calculations in our DFT code, another code. The quickest 26 of 28 steps that were searched afresh in both codes had the same sort of outcome, though in one a search found only a part of the path. Their r²SCAN+rVV10 barriers and other energies differed by a mean 0.018 eV (under 2%), and by at most 0.05 eV but for two reaction energies (0.13 and 0.28 eV), whose searches probably found different products. The other 2 weren't compared.", "In a random 44 steps with a whole barrier, a harder search from another seed moved that by a mean 0.04 eV (3%), and lowered no highest saddle by over 0.05 eV, but in two it found only a barrier 0.3 or 0.5 eV (5 or 48%) higher. Of eight with a partial or stray path, it lowered one by 1.05 eV (75% of those barriers' mean). Of 11 with no barrier, it gave a saddle in one. ", "Energies are electronic ones, extrapolated to no smearing, with no zero-point, thermal or entropy terms and no spin–orbit coupling. They hold for this slab and coverage, and the slab's size wasn't varied for this case.", "The usual search tries only some starts, at nearby pairs of sites, so for a dissociation it can miss a much easier route, such as an attack from another side or by a farther atom."], "doubts": ["Some of these results are doubtful; see the notes after them."], "reacting_bonds": {"mechanism_searched": "One C–F bond parts. The halves were drawn towards open atoms of the surface, but are free to end anywhere, or to part further.", "site_and_mechanism": "with F drawn to Zr and C to O", "bonds_to_break": ["F101–C97"], "pairs_that_the_search_drew_together": ["Zr85–F101", "O92–C97"]}, "outcome": "Two saddles were found on the path. The lowest product found with no other bond of the gas parted is another form of CH₃ (on 1 O) + F (on 2 Zr). By intermediate 1, before the gas splits, the slab's own bonds have changed (Zr87–O92 formed, and Zr85–O92 parted). That is one of the two moves that lead to a lower form of the slab, though in r²SCAN+rVV10 it costs 0.1 to 0.2 eV by itself. The highest saddle comes before the splitting's own, which lies at -0.51 eV in r²SCAN+rVV10. At saddle 2 O92–C97 is 2.12 Å and the angle O92–C97–F101 is 172°, so O92 attacks from behind the bond. ", "values": [{"quantity": "barrier", "definition": "The energy of saddle 2 less that of intermediate 1. It's the path's largest rise from a minimum to a later saddle. In intermediate 1 the slab's own bonds have already changed (Zr87–O92 formed, and Zr85–O92 parted), so this value leaves out the way there. The lowest state found without it lies at -0.88 eV in r²SCAN+rVV10, against -1.09 eV.", "eV": {"r²SCAN+rVV10": 0.59, "HSE06-D3(BJ)": 0.75, "rev-vdW-DF2": 0.6, "RPBE": 0.94}, "agreement": "The slab's 3 methods with dispersion span 0.16 eV, or 27% of r²SCAN+rVV10's value.", "zero_point_term_to_add_eV": {"r²SCAN+rVV10": -0.03}}, {"quantity": "saddle's energy from the gas", "definition": "The energy of saddle 1 less that of the reactants apart. It's negative where the saddle lies below the gas's level. Each method takes its own largest such value, among the sound states that it calculated, so in RPBE it's from the reactants apart to saddle 2.", "eV": {"r²SCAN+rVV10": -0.45, "HSE06-D3(BJ)": -0.38, "rev-vdW-DF2": -0.31, "RPBE": 0.59}, "agreement": "The slab's 3 methods with dispersion agree on the sign, and span 0.14 eV, or 31% of r²SCAN+rVV10's value. RPBE, without dispersion, has the opposite sign to r²SCAN+rVV10.", "zero_point_term_to_add_eV": {"r²SCAN+rVV10": 0.03}}, {"quantity": "reverse barrier", "definition": "The energy of saddle 1 less that of the path's end. It's the largest such rise on the way back from the path's end. Each method takes its own largest such value, among the sound states that it calculated, so in RPBE it's from the path's end to saddle 2.", "eV": {"r²SCAN+rVV10": 2.45, "HSE06-D3(BJ)": 2.57, "rev-vdW-DF2": 2.31, "RPBE": 2.4}, "agreement": "The slab's 3 methods with dispersion span 0.26 eV, or 11% of r²SCAN+rVV10's value.", "zero_point_term_to_add_eV": {"r²SCAN+rVV10": -0.03}}, {"quantity": "adsorption energy", "definition": "The energy of intermediate 1 less that of the reactants apart. It's negative where the gas binds, before it reacts. Only places near the reacting sites were searched. In intermediate 1 the slab's own bonds have already changed (Zr87–O92 formed, and Zr85–O92 parted), so this value includes that change. The lowest state found without it lies at -0.88 eV in r²SCAN+rVV10, against -1.09 eV.", "eV": {"r²SCAN+rVV10": -1.09, "HSE06-D3(BJ)": -1.15, "rev-vdW-DF2": -0.92, "RPBE": -0.35}, "agreement": "The slab's 3 methods with dispersion agree on the sign, and span 0.23 eV, or 21% of r²SCAN+rVV10's value. RPBE, without dispersion, has the same sign as r²SCAN+rVV10.", "zero_point_term_to_add_eV": {"r²SCAN+rVV10": 0.07}}, {"quantity": "reaction energy", "definition": "The energy of the path's end less that of the reactants apart. It's negative where the step releases energy. The product is the minimum in which this path ends, and may not be the lowest.", "eV": {"r²SCAN+rVV10": -2.9, "HSE06-D3(BJ)": -2.95, "rev-vdW-DF2": -2.62, "RPBE": -1.81}, "agreement": "The slab's 3 methods with dispersion agree on the sign, and span 0.33 eV, or 11% of r²SCAN+rVV10's value. RPBE, without dispersion, has the same sign as r²SCAN+rVV10.", "zero_point_term_to_add_eV": {"r²SCAN+rVV10": 0.06}}, {"quantity": "reaction energy to the lowest product found", "definition": "The energy of the same bond's splitting, to the lowest product of a separate search over sites and conformers, which a learned potential proposed and DFT relaxed. No path to that product is given. This case's series take this value. In it C97 is bonded to H100, H98, H99 and O94; F101 is bonded to Zr88 and Zr83. The lowest product also has Zr86–O89 formed, and Zr88–O89 parted, which its energy includes.", "eV": {"r²SCAN+rVV10": -3.02, "HSE06-D3(BJ)": -3.1, "rev-vdW-DF2": -2.74, "RPBE": -1.97}, "agreement": "The slab's 3 methods with dispersion agree on the sign, and span 0.36 eV, or 12% of r²SCAN+rVV10's value. RPBE, without dispersion, has the same sign as r²SCAN+rVV10."}], "rate_constants": {"about": "log₁₀ of rates in s⁻¹ over one saddle at one site, by harmonic transition-state theory. Each takes its method's energies, and r²SCAN+rVV10's quantum vibrations of the atoms that the zero-point terms cover, with those under 50 cm⁻¹ raised to that. The spread is that of the methods with dispersion. It isn't the whole error, since tunnelling, other paths, anharmonic motion and the other atoms' entropy are left out. None is given where a barrier is too low for the theory, or from a molecule that the method binds by under 3kT. They haven't been checked against measurements, and aren't rates of growth or etching. The splitting's own saddle (saddle 2) can be slower to cross than the highest one, above all at high temperatures.", "tables": [{"of": "From the gas over saddle 1. It's for a free site and an ideal gas at 1 Torr, and holds while adsorbed molecules mostly desorb again. None is given where they would mostly fill the site. In RPBE another of the path's rises is larger, so there the step can be slower than this.", "rates": [{"celsius": 600, "log10_per_second": {"r²SCAN+rVV10": null, "HSE06-D3(BJ)": null, "rev-vdW-DF2": 4.6, "RPBE": 1.4}}]}, {"of": "From intermediate 1 over saddle 2. The molecule can desorb instead, so this doesn't rank gases by how readily they react.", "rates": [{"celsius": 25, "log10_per_second": {"r²SCAN+rVV10": 2.7, "HSE06-D3(BJ)": -0.1, "rev-vdW-DF2": 2.4, "RPBE": -3.3}, "spread_in_decades": 2.8}, {"celsius": 250, "log10_per_second": {"r²SCAN+rVV10": 6.8, "HSE06-D3(BJ)": 5.2, "rev-vdW-DF2": 6.6, "RPBE": 3.3}, "spread_in_decades": 1.6}, {"celsius": 600, "log10_per_second": {"r²SCAN+rVV10": 9.0, "HSE06-D3(BJ)": 8.0, "rev-vdW-DF2": 8.9, "RPBE": 6.9}, "spread_in_decades": 1.0}]}, {"of": "Backwards from the path's end over saddle 1. In RPBE another of the path's rises is larger, so there the step can be slower than this.", "rates": [{"celsius": 25, "log10_per_second": {"r²SCAN+rVV10": -27.8, "HSE06-D3(BJ)": -29.8, "rev-vdW-DF2": -25.4, "RPBE": -20.9}, "spread_in_decades": 4.4}, {"celsius": 250, "log10_per_second": {"r²SCAN+rVV10": -10.0, "HSE06-D3(BJ)": -11.1, "rev-vdW-DF2": -8.6, "RPBE": -6.1}, "spread_in_decades": 2.5}, {"celsius": 600, "log10_per_second": {"r²SCAN+rVV10": -0.5, "HSE06-D3(BJ)": -1.1, "rev-vdW-DF2": 0.3, "RPBE": 1.9}, "spread_in_decades": 1.4}]}]}, "states": {"about": "All of these are r²SCAN+rVV10's, unless a key names another method. An atom's number is its place in the cell, and a bonded neighbour is any atom within about 1.3 times the sum of the covalent radii, which at a saddle can be a mere contact. Energies count from the surface before the step, with any arriving gas far away. An imaginary wavenumber is from DFT's curvature along a direction that the optimiser's model gave, so its size is roughly a lower limit. Stiff vibrations are the harmonic ones above 1300 cm⁻¹, of the atoms around the reacting bonds alone. A slab's gap and edges are those of the whole thin slab at its k-points, surface states and underside included, so they aren't the material's own. Where a molecule has no bound empty level, its LUMO is a state of its box. The dipole is the whole cell's, and is positive where its positive end is on top. Bader's charges are from VASP's smooth valence density, in basins that critic2 found, and in tests lay up to 0.23 e from those of our DFT code (about 6% of Si's, and 10% of H's). ", "in_order": [{"state": "the surface before the step", "is": "a minimum", "bonded_neighbours_Å": {"Zr85": "O77 1.97, O93 1.99, O74 2.07, O92 2.10, O69 2.29", "O92": "Zr84 2.00, Zr85 2.10"}, "bader_charges_e": {"Zr85": 2.6, "O92": -1.29}, "gap_eV": {"r²SCAN+rVV10": 3.98, "HSE06-D3(BJ)": 5.05}, "band_edges_from_the_vacuum_eV": {"r²SCAN+rVV10": {"highest_filled": -7.34, "lowest_empty": -3.37}, "HSE06-D3(BJ)": {"highest_filled": -8.05, "lowest_empty": -3.0}}, "dipole_e_Å": 0.0}, {"state": "the arriving gas", "is": "a molecule of CH₃F", "lengths_Å": {"F101–C97": 1.39}, "stiff_vibrations_per_cm": [1467, 1481, 1483, 3018, 3108, 3110], "bonded_neighbours_Å": {"C97": "H100 1.09, H98 1.09, H99 1.09, F101 1.39", "F101": "C97 1.39"}, "bader_charges_e": {"C97": 0.56, "F101": -0.67}, "homo_lumo_gap_eV": {"r²SCAN+rVV10": 8.3, "HSE06-D3(BJ)": 9.04}}, {"state": "the path's start", "is": "a minimum", "energy_eV": -0.88, "lengths_Å": {"F101–C97": 1.45, "Zr85–F101": 2.38, "O92–C97": 3.14}, "stiff_vibrations_per_cm": [1436, 1450, 1491, 3063, 3184, 3193], "bonded_neighbours_Å": {"Zr85": "O77 1.98, O93 2.01, O74 2.08, O92 2.14, O69 2.28, F101 2.38", "O92": "Zr84 1.99, Zr85 2.14", "C97": "H98 1.09, H99 1.09, H100 1.09, F101 1.45", "F101": "C97 1.45, Zr85 2.38, Zr82 2.63"}, "bader_charges_e": {"Zr85": 2.63, "O92": -1.29, "C97": 0.33, "F101": -0.7, "sum over the atoms from the gas": 0.0}, "gap_eV": {"r²SCAN+rVV10": 3.99, "HSE06-D3(BJ)": 5.07}, "dipole_e_Å": 0.49, "other_bonds_since_the_reactants": "Zr82–F101 formed"}, {"state": "saddle 1", "is": "a saddle", "energy_eV": -0.45, "lengths_Å": {"F101–C97": 1.45, "Zr85–F101": 2.27, "O92–C97": 3.11}, "stiff_vibrations_per_cm": [1436, 1457, 1491, 3052, 3176, 3186], "bonded_neighbours_Å": {"Zr85": "O93 1.93, O77 1.95, O74 2.05, O69 2.21, F101 2.27", "O92": "Zr84 1.91", "C97": "H99 1.09, H98 1.09, H100 1.09, F101 1.45", "F101": "C97 1.45, Zr85 2.27"}, "bader_charges_e": {"Zr85": 2.6, "O92": -1.28, "C97": 0.33, "F101": -0.7, "sum over the atoms from the gas": 0.0}, "gap_eV": {"r²SCAN+rVV10": 3.96, "HSE06-D3(BJ)": 5.03}, "dipole_e_Å": 0.39, "other_bonds_since_the_reactants": "Zr85–O92 parted"}, {"state": "intermediate 1", "is": "a minimum", "energy_eV": -1.09, "lengths_Å": {"F101–C97": 1.46, "Zr85–F101": 2.22, "O92–C97": 3.22}, "stiff_vibrations_per_cm": [1445, 1466, 1485, 3046, 3171, 3190], "bonded_neighbours_Å": {"Zr85": "O93 1.91, O77 1.95, O74 2.04, O69 2.10, F101 2.22", "O92": "Zr84 1.95, Zr87 2.05", "C97": "H99 1.09, H100 1.09, H98 1.09, F101 1.46", "F101": "C97 1.46, Zr85 2.22"}, "bader_charges_e": {"Zr85": 2.58, "O92": -1.25, "C97": 0.36, "F101": -0.7, "sum over the atoms from the gas": 0.02}, "gap_eV": {"r²SCAN+rVV10": 3.96, "HSE06-D3(BJ)": 5.03}, "dipole_e_Å": 0.34, "other_bonds_since_the_reactants": "Zr87–O92 formed, and Zr85–O92 parted"}, {"state": "saddle 2", "is": "a saddle", "energy_eV": -0.51, "lengths_Å": {"F101–C97": 1.71, "Zr85–F101": 2.13, "O92–C97": 2.12}, "imaginary_wavenumber_per_cm": 430, "stiff_vibrations_per_cm": [1399, 1454, 3054, 3234, 3293], "bonded_neighbours_Å": {"Zr85": "O93 1.91, O77 1.96, O74 2.07, O69 2.13, F101 2.13, C97 2.89", "O92": "Zr84 1.99, Zr87 2.07", "C97": "H99 1.08, H100 1.08, H98 1.08, F101 1.71, Zr85 2.89", "F101": "C97 1.71, Zr85 2.13"}, "bader_charges_e": {"Zr85": 2.59, "O92": -1.2, "C97": 0.11, "F101": -0.65, "sum over the atoms from the gas": -0.08}, "gap_eV": {"r²SCAN+rVV10": 3.93, "HSE06-D3(BJ)": 5.0}, "dipole_e_Å": -0.04, "other_bonds_since_the_reactants": "Zr87–O92 formed, and Zr85–O92 parted"}, {"state": "the path's end", "is": "a minimum", "energy_eV": -2.9, "lengths_Å": {"F101–C97": 3.56, "Zr85–F101": 2.04, "O92–C97": 1.43}, "stiff_vibrations_per_cm": [1452, 1474, 1503, 2977, 3055, 3084], "bonded_neighbours_Å": {"Zr85": "O93 1.92, O77 1.99, O69 2.11, O74 2.13, F101 2.04", "O92": "C97 1.43, Zr84 2.09, Zr87 2.25", "C97": "H99 1.09, H100 1.10, H98 1.10, O92 1.43", "F101": "Zr85 2.04, Zr82 2.38"}, "bader_charges_e": {"Zr85": 2.6, "O92": -1.26, "C97": 0.48, "F101": -0.77, "sum over the atoms from the gas": -0.18}, "gap_eV": {"r²SCAN+rVV10": 3.92, "HSE06-D3(BJ)": 4.99}, "dipole_e_Å": 0.04, "other_bonds_since_the_reactants": "Zr82–F101 and Zr87–O92 formed, and Zr85–O92 parted"}]}, "structures": {"about": "Positions in Å of the reacting groups and the atoms that hold them, with the vacuum along +z. The minima and saddles are r²SCAN+rVV10's. The slab is periodic in its plane, so two bonded atoms may be printed a cell apart.", "the path's start": "O69 2.92 1.24 13.38; O74 3.19 -1.30 13.99; O77 5.31 1.51 14.32; Zr82 1.64 -2.39 14.94; Zr84 6.77 -2.42 14.88; Zr85 4.02 0.24 15.12; Zr87 -1.10 0.25 15.08; O92 5.63 -1.03 15.73; O93 2.82 1.59 15.98; C97 3.56 -1.65 18.01; H98 3.22 -2.68 18.05; H99 3.16 -1.03 18.81; H100 4.63 -1.57 17.90; F101 2.99 -1.11 16.79", "saddle 1": "O69 2.90 1.27 13.41; O74 3.20 -1.24 14.09; O77 5.27 1.60 14.36; Zr82 1.56 -2.31 14.94; Zr84 6.96 -2.50 14.81; Zr85 3.96 0.36 15.13; Zr87 -1.34 0.26 15.13; O92 6.42 -0.91 15.73; O93 2.75 1.59 16.00; C97 4.38 -1.70 17.95; H98 3.99 -2.70 17.82; H99 4.15 -1.27 18.92; H100 5.42 -1.60 17.66; F101 3.63 -0.89 17.00", "saddle 2": "O69 2.75 1.37 13.41; O74 3.23 -1.18 14.09; O77 5.15 1.54 14.46; Zr82 1.66 -2.39 14.87; Zr84 7.25 -2.68 14.77; Zr85 3.62 0.54 15.18; Zr87 -1.28 0.12 15.17; O92 7.63 -1.19 16.03; O93 2.54 1.81 16.10; C97 5.64 -0.84 16.70; H98 5.39 -1.27 15.74; H99 5.80 -1.52 17.52; H100 6.07 0.15 16.76; F101 4.01 -0.45 17.02", "the path's end": "O69 2.76 1.35 13.41; O74 3.21 -1.19 13.82; O77 5.20 1.48 14.47; Zr82 1.72 -2.31 14.94; Zr84 7.14 -2.69 14.74; Zr85 3.62 0.46 15.11; Zr87 -1.25 0.20 15.12; O92 7.39 -1.06 16.03; O93 2.60 1.77 16.07; C97 6.66 -0.87 17.25; H98 5.74 -1.48 17.25; H99 7.27 -1.17 18.10; H100 6.41 0.19 17.35; F101 3.23 -1.12 16.34"}, "notes_on_the_results": {"doubts": ["At saddle 1 none of the step's own bonds is clearly forming or breaking: each is either well beyond a bond's length or little changed by the unstable mode, in which O92 moves most. So it's either a very loose saddle or that of another motion on the way, such as a group's turning. Values that rest on it are this path's, and a better path may lie lower."]}, "run_times": ["search for the step's paths with the learned potential PET-MAD and D3(BJ) (101 atoms): 1,295 s on 16 vCPUs (Intel Xeon).", "starts for a second search with the learned potential PET-MAD and D3(BJ) (101 atoms): 331 s on 8 vCPUs (AMD EPYC).", "searches for saddles and their ends with a learned potential, and not DFT (101 atoms): 38 s on one shared H100.", "r²SCAN+rVV10 relaxation in VASP, with the learned potential PET-MAD choosing the steps, 10 runs (96 to 101 atoms): 156 to 563 s each on 32 vCPUs (AMD EPYC, Intel Xeon).", "r²SCAN+rVV10 single point in VASP, after a rough start in RPBE, 18 runs (96 to 101 atoms): 196 to 870 s each on 32 vCPUs (AMD EPYC, Intel Xeon).", "r²SCAN+rVV10 relaxation of a molecule in VASP, with the learned potential PET-MAD choosing the steps (5 atoms): 391 s on 8 vCPUs (AMD EPYC).", "r²SCAN+rVV10 single point of a molecule in VASP, after a rough start in RPBE (5 atoms): 122 s on 8 vCPUs (AMD EPYC).", "r²SCAN+rVV10 search for saddles and their ends in VASP, with the learned potential PET-MAD choosing the steps (101 atoms): 3,293 s on 32 vCPUs (AMD EPYC).", "rev-vdW-DF2 single point in VASP, after a rough start in RPBE, 10 runs (96 to 101 atoms): 131 to 706 s each on 16 vCPUs (AMD EPYC, Intel Xeon).", "RPBE single point in VASP, after a rough start in RPBE, 10 runs (96 to 101 atoms): 150 to 417 s each on 16 vCPUs (AMD EPYC, Intel Xeon).", "HSE06-D3(BJ) single point in VASP, after a rough start in RPBE, 10 runs (96 to 101 atoms): 469 to 2,574 s each on 32 vCPUs (AMD EPYC, Intel Xeon).", "rev-vdW-DF2 single point of a molecule in VASP, after a rough start in RPBE (5 atoms): 35 s on 8 vCPUs (AMD EPYC).", "RPBE single point of a molecule in VASP, after a rough start in RPBE (5 atoms): 16 s on 8 vCPUs (AMD EPYC).", "HSE06-D3(BJ) single point of a molecule in VASP, after a rough start in RPBE (5 atoms): 29 s on 8 vCPUs (AMD EPYC).", "r²SCAN+rVV10 force constants by finite differences in VASP, 10 runs (96 to 101 atoms): 3,445 to 11,352 s each on 32 vCPUs (AMD EPYC, Intel Xeon).", "r²SCAN+rVV10 force constants by finite differences in VASP (5 atoms): 581 s on 8 vCPUs (AMD EPYC).", "r²SCAN+rVV10 search for a saddle and its ends in VASP, with the learned potential PET-MAD choosing the steps, 2 runs (101 atoms): 2,166 to 4,701 s each on 32 vCPUs (Intel Xeon).", "r²SCAN+rVV10 chain of points between two minima in VASP, with the learned potential PET-MAD choosing the steps, 2 runs (101 atoms): 1,827 to 2,882 s each on 32 vCPUs (AMD EPYC, Intel Xeon)."]}